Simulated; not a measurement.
{"formula": "Zr6FeCu", "space_group": "I4/mmm", "property": "magnetocrystalline anisotropy and orbital moments", "method": {"name": "r²SCAN with spin–orbit coupling, in the projected form, by second variation, summed by tetrahedra", "program": "dft", "known_error": "On 20 ferromagnetic metals in our tests, given their measured structures and orders, it had the measured easy direction for 16 and the anisotropy constant within a factor of two for 10, but another order can reverse its sign. r²SCAN has no unique form for spins that can tilt. On 60 random magnets with small cells, in the DFT code but with smearing, older PAW data and coarser k-meshes, the spin–orbit part in its multicollinear form, which we trust less, differed from the projected form's by a median of 21%, and had the other sign for 6. In the projected form, second variation came within 10% of self-consistent runs for 56 of the 58 of those that had both."}, "notes": ["In the calculated order, spins are opposed in all of the Fe–Fe pairs at 4.58 Å and in none at 6.47 Å. The real crystal's pattern can be another.", "The anisotropy is for 0 K, and includes the dipolar energy. We haven't tested the orbital moments against measurements.", "The remaining notes are on the crystal's structure and ground state.", "r²SCAN puts the magnetic metals Cr, Fe and Co too low in energy beside many of their compounds, so one that has been made can seem unstable, most of all where that element is among its competing phases.", "r²SCAN can give a metal moments that are too large, or that the real one lacks, and can choose the wrong order."], "structure": {"cell": {"a": 4.577, "c": 15.212}, "sites": [["Zr", "4e", 0, 0, 0.2483], ["Zr", "8g", 0, 0.5, 0.1069], ["Fe", "2a", 0, 0, 0], ["Cu", "2b", 0, 0, 0.5]], "relaxed_in": "r²SCAN", "starting_structure": "a calculated one from the Alexandria database"}, "values": {"anisotropy_constant_MJ_per_m3": 0.11, "anisotropy_energy_meV_per_magnetic_atom": 0.11, "easy_axis": "c", "hard_axis": "[110]", "direction_is_clear_of_the_k_point_error": true, "orbital_moments_μB": {"spins along c": {"Fe": 0.028}, "spins along [1 −1 0]": {"Fe": 0.028}}}, "ground_state": {"method": "r²SCAN", "program": "dft", "energy_above_hull_meV_per_atom": 61, "magnetic_order": "antiferromagnetic"}, "notes_on_the_results": {"notes": ["Spin–orbit coupling is added to the collinear state by second variation. In r²SCAN the spin moments within atomic spheres are Fe ±1.68 μB.", "The easiest direction is c. Spins along [1 −1 0] cost 0.109 meV per magnetic atom more, and along [110], the hardest, 0.139. The barrier between the first two is K = 0.110 MJ/m³, to within about 0.004 from the k-points and how they are summed. The order has less symmetry than the crystal, and this is for the domain whose spins are reversed by the shortest step along [1 −1 1] and kept by that along [111].", "In meV per magnetic atom, the energy along [1 −1 0] less that along c is made of +0.112 from spin–orbit coupling in second variation with smearing, −0.002 from removing the smearing and +0.000 from the dipolar fields between the atoms (without a sample's shape). Half the change in each element's spin–orbit energy is Zr +0.043, Fe +0.079, Cu −0.011. That splits what two elements cause together equally between them, and would add up to the first part if second order were exact.", "Orbital moments are means over a site's atoms, projected on orthogonalised (Löwdin) atomic orbitals, in second variation, and positive where parallel to the atom's spin.", "The dipolar part is summed over the spin density of the run without spin–orbit coupling. It leaves out each atom's field on itself, taking an atom to be all the points that lie nearest to it.", "In its projected form, r²SCAN sees the spin density only along the direction that is being tested, so a tilt of the spins away from that direction has no exchange field.", "The finest k-mesh has 1,296 points. The directions' energies are summed on it by tetrahedra, which have no smearing but converge more slowly with the k-mesh. The density, the spin and orbital moments and the elements' shares have a Gaussian smearing of 0.1 eV. The PAW data and the cutoff, of 561 eV, are the defaults of the DFT code."]}, "run_times": {"this_property": ["r²SCAN single point (16 atoms, 162 k-points, spin-polarised): 44 s on 8 vCPUs (Intel Xeon).", "NumPy and SciPy, dipolar sum over the spin density: 8 s on 8 vCPUs (Intel Xeon).", "r²SCAN single point with force-theorem magnetic anisotropy, continued from the converged state (16 atoms, 162 k-points, 1,296-point k-mesh for the non-self-consistent bands, spin-polarised): 6.8 min on 8 vCPUs (Intel Xeon).", "Together these used 62 vCPU-minutes."]}}